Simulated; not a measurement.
{"formula": "Ba4GaSb", "space_group": "Pnma", "property": "electric field gradients and quadrupole couplings", "method": {"name": "r²SCAN", "program": "dft", "known_error": "In our tests on 74 crystals, 83 quadrupole couplings of various elements lay typically 10% from the measured ones, and within 25% four times in five, though small ones can be far off."}, "notes": ["The gradients are for atoms at rest. Vzz is the tensor's principal value of largest size. A coupling is the size of eQVzz/h, for the isotope's tabulated quadrupole moment Q (Stone, IAEA, INDC(NDS)-0833, 2021). A site's number counts its element's sites in the structure's order.", "Spin–orbit coupling is left out, which can move the gradients at and beside Sb. In our tests it moved some heavy elements' by next to nothing, and Bi's in Bi₂Se₃ by over half."], "caution": "Some of these results are doubtful; see the notes after them.", "values": {"sites": {"Ba1": {"Vzz_1e21_V_per_m2": 4.42, "asymmetry": 0.31, "isotope": "137Ba", "quadrupole_coupling_size_MHz": 25.2, "highest_NQR_line_MHz": 12.8}, "Ba2": {"Vzz_1e21_V_per_m2": -6.1, "asymmetry": 0.46, "isotope": "137Ba", "quadrupole_coupling_size_MHz": 34.8, "highest_NQR_line_MHz": 18.0}, "Ba3": {"Vzz_1e21_V_per_m2": -4.88, "asymmetry": 0.9, "isotope": "137Ba", "quadrupole_coupling_size_MHz": 27.9, "highest_NQR_line_MHz": 15.7}, "Ba4": {"Vzz_1e21_V_per_m2": 7.39, "asymmetry": 0.09, "isotope": "137Ba", "quadrupole_coupling_size_MHz": 42.2, "highest_NQR_line_MHz": 21.1}, "Ga": {"Vzz_1e21_V_per_m2": -3.16, "asymmetry": 0.86, "isotope": "69Ga", "quadrupole_coupling_size_MHz": 13.1, "highest_NQR_line_MHz": 7.29}, "Sb": {"Vzz_1e21_V_per_m2": 6.3, "asymmetry": 0.37, "Vzz_axis": "along b", "isotope": "121Sb", "quadrupole_coupling_size_MHz": 82.7, "highest_NQR_line_MHz": 24.2}}}, "structure": {"cell": {"a": 8.905, "b": 5.469, "c": 20.899}, "sites": [["Ba", "4c", 0.0184, 0.25, 0.2207], ["Ba", "4c", 0.0235, 0.25, 0.9385], ["Ba", "4c", 0.1309, 0.25, 0.4351], ["Ba", "4c", 0.1455, 0.25, 0.6513], ["Ga", "4c", 0.2377, 0.25, 0.0702], ["Sb", "4c", 0.2697, 0.25, 0.8102]], "relaxed_in": "r²SCAN", "starting_structure": "a guess, made by putting other elements into another crystal's structure, and relaxing or resizing it with learned potentials"}, "ground_state": {"method": "r²SCAN", "program": "dft", "energy_above_hull_meV_per_atom": 0, "magnetic_order": "none"}, "notes_on_the_results": {"notes": ["By Löwdin's projections, Sb's p orbital along the axis of Vzz holds 1.32 electrons, and the two across it 1.33 each on average. These counts move charge from anions to cations, so they compare only between sites with like neighbours, and to about 0.03 electron. In our tests an imbalance of under 0.2 electron followed the gradient poorly.", "At Ba1, Ba2, Ba3, Ba4 and Ga, a coarser mesh of k-points may change the gradient by up to a quarter, or by 0.04 × 10²¹ V/m² where it is small.", "Where the asymmetry is near 1, Vzz's sign and axis say little.", "The remaining notes are on the crystal's structure and ground state.", "The ground state's bands, in r²SCAN, touch or overlap only slightly, and that functional can close a real gap."]}, "run_times": {"this_property": ["r²SCAN single point with electric field gradients, 2 runs (24 atoms): 51 s (100 k-points) and 1.8 min (216 k-points) on 16 vCPUs (Intel Xeon).", "r²SCAN single point (24 atoms, 100 k-points): 1.8 min on 16 vCPUs (Intel Xeon).", "Together these used 70 vCPU-minutes."]}}